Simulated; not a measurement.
{"formula": "LiNiUS3", "space_group": "P2_1/m", "property": "orbital make-up of the electronic states", "method": {"name": "r²SCAN, with Löwdin's projections of the states", "program": "our DFT code", "known_error": "In our tests on 61 crystals, our DFT code and VASP agreed within 0.05 eV on a centre and 1 point on a share nine times in ten, but another choice of orbitals often changes a share by 10 to 60% of itself, and typically moves a centre by 0.1 eV, or by 0.3 for an early metal's d and 0.7 for a metal's p."}, "notes": ["Our DFT code projects the states on free atoms' orbitals, made orthogonal by Löwdin's method, and our own script averages over energy, so counts and shares are approximate.", "A shell's centre is the mean energy of the middle 80% of its filled states, over all its element's atoms, and its marks are the means around their 10% and 90% points. Its count includes its share of the bonds, so a formally empty shell has one too.", "Energies are from the Fermi level, and states are counted down to −12 eV, or −17 for U 6d and S 3p. A shell may have gaps between its marks, so its centre is a mean and needn't be a level. Weight in a distant band can pull a mark far out, and the centre too.", "In reality the 5f states of U are much changed by spin–orbit coupling and by correlation, which are left out, so their figures are only a rough guide.", "Densities of states are of both spins, and are converged to about 5%, except beside narrow peaks and in dips. Those at the Fermi level are averaged over about 0.1 eV, so beside a steep edge they take in its tail.", "The rest of the states lies in shells that aren't named, such as most elements' outer s, or in no orbital, as between the atoms. Most metals' empty p shells aren't projected on, so their neighbours' counts and shares take in part of that weight.", "The d shell of U is wide enough to take in part of the neighbours' states, so its weight in the filled states and at the Fermi level can be too high.", "The remaining notes are on the crystal's structure and ground state.", "A partly filled 5f shell has several states in r²SCAN, and a calculation can end in one that is up to 0.1 eV per atom above the lowest, with another gap and another ranking of the magnetic orders.", "The ground state's moments on uranium are the spins alone, without the orbital moments that spin–orbit coupling brings. The real moments on uranium, and their order, may be quite different, or they may vanish.", "r²SCAN puts the filled 5f levels of uranium too high and the empty ones too low, which can close a gap, and then makes its magnetic order unreliable.", "Without a U, r²SCAN can turn an insulating sulfide or selenide with moments into a metal, as r²SCAN did GaV₄S₈ in our tests, though most such metals had no gap in HSE06 either.", "r²SCAN can give a metal moments that are too large, or that the real one lacks, and can choose the wrong order."], "caution": "The crystal's structure or ground state is in some doubt; see the notes after the results.", "structure": {"cell": {"a": 7.554, "b": 3.704, "c": 8.179, "beta": 102.17}, "sites": [["Li", "2e", 0.1477, 0.25, 0.146], ["Ni", "2e", 0.591, 0.25, 0.5867], ["U", "2e", 0.6801, 0.25, 0.2338], ["S", "2e", 0.0858, 0.25, 0.8333], ["S", "2e", 0.2857, 0.25, 0.4947], ["S", "2e", 0.5931, 0.25, 0.8642]], "relaxed_in": "r²SCAN", "starting_structure": "a calculated one from the Alexandria database"}, "values": {"filled_shells": {"Ni 3d": {"electrons_per_atom": 8.7, "centre_eV": -2.01, "lower_mark_eV": -4.5, "upper_mark_eV": -0.5}, "U 6d": {"electrons_per_atom": 2.4, "centre_eV": null, "lower_mark_eV": null, "upper_mark_eV": -1.3}, "U 5f": {"electrons_per_atom": 2.9, "centre_eV": -0.93, "lower_mark_eV": -3.1, "upper_mark_eV": -0.2}, "S 3p": {"electrons_per_atom": 4.6, "centre_eV": -3.56, "lower_mark_eV": -5.5, "upper_mark_eV": -1.4}}, "states_at_the_fermi_level_per_eV_per_atom": 0.27, "mean_states_per_eV_per_atom_in_ranges_from_the_fermi_level": {"−1.5 to 0 eV": 0.87, "−0.3 to 0 eV": 0.67, "0 to 0.3 eV": 0.23, "0 to 1.5 eV": 0.55}, "shares_at_the_fermi_level_percent": {"Ni 3d": 40, "U 5f": 39, "S 3p": 16, "U 6d": 2, "the rest": 2}, "states_at_the_fermi_level_per_eV_per_atom_of_its_element": {"Ni 3d": 0.65, "U 6d": 0.04, "U 5f": 0.63, "S 3p": 0.085}}, "ground_state": {"method": "r²SCAN", "program": "our DFT code", "energy_above_hull_meV_per_atom": 36, "magnetic_order": "ferrimagnetic", "kind_of_order_is_decided_in_this_method": false}, "notes_on_the_results": {"notes": ["Part of U 6d lies far down, among the s bands, which pull its lower mark down to −13.1 eV, and can pull its centre too, which comes out at −5.01 eV, so neither is given as a value.", "Within 1.5 eV of the Fermi level the density of states, per eV and atom and averaged over about 0.1 eV, is highest (1.87) at the upper end of that range. Within 1.5 eV of the Fermi level it is lowest (0.22) at +0.25 eV.", "The remaining notes are on the crystal's structure and ground state.", "The magnetic order is undecided, since the lowest states are too close to rank with confidence.", "Spin–orbit coupling takes the ground state's density of states at the Fermi level from 0.27 to 0.33 per eV per atom."]}, "run_times": {"this_property": ["Our DFT code, r²SCAN single point with density of states (12 atoms, 250 k-points, 1,458-point k-mesh for the density of states, spin-polarised): 3.4 min on 16 vCPUs (Intel Xeon)."]}}